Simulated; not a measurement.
{"formula": "BaDy2S4", "space_group": "Pnma", "property": "band gap under pressure", "method": {"name": "r²SCAN+rVV10, from cells of slightly less and more volume with the shape and atoms relaxed, at 0 K", "program": "our DFT code", "known_error": "In our tests of r²SCAN on nine mostly stiff crystals without moments, the gap's dE/d ln V was on average 1.0 eV from the measured one and its dE/dP 7 meV per GPa, though a soft crystal's error per GPa can be many times that; none of those tests used our PAW files with 4f in the core."}, "notes": ["With 4f held in the core, the band edges are those of the other electrons, and the real crystal may have a 4f level between them.", "The remaining notes are on the crystal's structure and ground state.", "Dy is calculated as trivalent, with its 4f electrons held in the core, so their moment and levels are left out. Its PAW file is pslibrary's, regenerated with an added f projector that was set by agreement with VASP.", "The gap in r²SCAN+rVV10 is usually too narrow, but the 4f levels that are left out, above all Pr's and Tb's, can really lie inside a wide gap, and make the real one narrower still."], "structure": {"cell": {"a": 12.199, "b": 4.023, "c": 14.468}, "sites": [["Ba", "4c", 0.2427, 0.25, 0.1618], ["Dy", "4c", 0.0683, 0.25, 0.3919], ["Dy", "4c", 0.0784, 0.25, 0.8983], ["S", "4c", 0.0813, 0.25, 0.5776], ["S", "4c", 0.2922, 0.25, 0.8362], ["S", "4c", 0.3748, 0.25, 0.5231], ["S", "4c", 0.4783, 0.25, 0.2828]], "relaxed_in": "r²SCAN+rVV10", "starting_structure": "a calculated one from the Materials Project"}, "values": {"gap_slope_with_pressure_meV_per_GPa": -40.6, "gap_slope_with_log_volume_eV": 2.69, "least_direct_gap_slope_with_log_volume_eV": 2.69, "hydrostatic_bulk_modulus_GPa": 66.2}, "ground_state": {"method": "r²SCAN+rVV10", "program": "our DFT code", "energy_above_hull_meV_per_atom": 0, "band_gap_eV": 2.03, "magnetic_order_without_4f_moments": "none"}, "notes_on_the_results": {"notes": ["With 2% less and more volume (steps of 0.02 in ln V), and the shape and atoms relaxed, the pressure changes by +1.37 and −1.28 GPa, which is a bulk modulus of 66.2 GPa. Each 1% of volume changes a by 0.44%, b by 0.28% and c by 0.29%.", "The r²SCAN+rVV10 gap changes by −55 meV when squeezed and by +52 meV when stretched, so dE/d ln V is 2.69 eV and dE/dP is −40.6 meV per GPa.", "The gap stays direct, so the least direct gap has nearly the same slope."]}, "run_times": {"this_property": ["Our DFT code, r²SCAN+rVV10 relaxation in a fixed cell, 6 runs (28 atoms, 81 k-points): from 34 s (3 steps) to 53 s (1 step) on 16 vCPUs, summing to 4.3 min.", "Our DFT code, r²SCAN+rVV10 single point with band energies, 3 runs (28 atoms, 12 k-points): from 10 s to 16 s (both of those: bands at 21 k-points) on 16 vCPUs, summing to 39 s.", "Together these used 79 vCPU-minutes."]}}